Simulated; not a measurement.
{"title": "Dissociative adsorption, on bare Ti(0001): H₂O dissociates at a bond to H", "sort": "dissociative adsorption", "process": "Steps of this sort occur in chemical vapour and atomic layer deposition. These molecules and this surface are one of many combinations that were calculated for comparison, and need not be a working process.", "equation": "H₂O → OH* + H*", "notation": "A star marks what is bound to the surface.", "surface": "bare Ti(0001)", "molecules": ["H₂O, water"], "series": [{"series": "on several surfaces: H₂O dissociates at a bond to H", "what_changes": "the surface", "here": "bare Ti(0001)"}, {"series": "on bare Ti(0001): HY dissociates at a bond to H", "what_changes": "the molecule HY", "here": "H₂O"}], "method": {"slab": "The slab was cut from the bulk crystal, with 4 atomic layers. The lowest 2 are held at the bulk's places. The cell has r²SCAN+rVV10's own lattice constants. For this record DFT relaxed all but the 32 held atoms of the slab's 64 (Ti₆₄), in a periodic cell of 11.71 by 11.71 Å at 120° (1.19 nm²) that is 25 Å high.", "dft": "Plane-wave PAW DFT in our DFT code, with a cutoff of 540 eV (around which the plane waves fade out), a 3×3 mesh of k-points centred on Γ, Gaussian smearing of 0.2 eV and a dipole correction. Each gas is one molecule in a box, at the same cutoff. Structures were converged on r²SCAN+rVV10's own forces, to 0.03 eV/Å unless a doubt says otherwise, by our optimiser, in which a learned potential only chooses the next point. Each energy is then a single point with a search for lower electronic states, magnetic ones included. That search keeps the metal's magnetic order.", "search": "Paths were searched with the potential PET-MAD (PET-MAD-S 1.6, learned from r²SCAN without spin), with D3(BJ) added. From 2 choices of reacting atoms it relaxed 219 poses with the bonds half made, tried to climb from 31 of them to saddles, and drove the bonds from 20 other starts, and found 36 paths, repeats included. The choices were of these sorts: over one Ti atom; with the molecule's H brought to a Ti atom bonded to nine Ti, and its O to a Ti atom bonded to nine Ti. A second learned potential made 150 further searches for saddles and relaxed 200 poses of the adsorbed gas. 11 of the lowest paths were then tried in DFT. The record gives one that runs downhill from the gas if there is one, and otherwise the lowest, preferring those without side reactions. Each saddle has a negative curvature in DFT, and was followed down on both sides. A lower path, or another reaction altogether, may exist. Any barrier between the gas and the path's start wasn't searched for in DFT.", "zero_point_terms": "They are harmonic, from the vibrations of 5 atoms at and around the reacting bonds, with all the others held. Each is for r²SCAN+rVV10's own states, and needn't suit a method whose value is between others.", "warnings": "The optimiser's points go through the program's interface for dynamics, which can warn of a trajectory's energy whenever the search jumps to an unrelated structure. A real change of electronic state at a given structure shows against its single point, and is then listed as a doubt."}, "known_errors": ["This sort of step missed our check against measurements. Against 10 barriers from the gas to the dissociation of H₂, CH₄ and NH₃ on elemental metals, derived from experiments, r²SCAN+rVV10 was off by 0.34 eV on average (55% of their mean size), and too low in 9. Of 24 differences over 0.3 eV between those cases, r²SCAN+rVV10 had the right sign in 24, and was off by 0.26 eV (35%) on average. Most of the references are for a rigid face, where ours relaxes. That of H₂ on Ru is on the way in from the gas, where ours is a later saddle. No precursor was checked.", "In 97 random steps of this kind, searched with one potential, a second search with twice the tries found a path more than 0.1 eV lower, or one with no barrier, in 16, where barriers averaged 0.9 eV. Three slower ones hadn't ended, and neither search can find a mechanism that wasn't among its routes.", "On our structures, mostly of non-metals, VASP's single points repeated 133 of r²SCAN+rVV10's barriers to 0.008 eV on average (1% of their mean size), and 159 reaction energies to 0.012 eV (1%). A finer k-mesh moved such values by under 0.01 eV on average (under 1%), and by 0.17 eV at most.", "Energies are electronic ones, extrapolated to no smearing, with no zero-point, thermal or entropy terms and no spin–orbit coupling. They hold for this slab and coverage, and the slab's size wasn't varied for this case."], "doubts": ["Some of these results are doubtful; see the notes after them."], "reacting_bonds": {"site_and_mechanism": "with the molecule's H brought to a Ti atom bonded to nine Ti, and its O to a Ti atom bonded to nine Ti", "bonds_to_break": ["H66–O65"], "pairs_that_the_search_drew_together": ["H66–Ti57", "O65–Ti58"]}, "outcome": "One saddle was found on the path.", "values": [{"quantity": "barrier", "definition": "The energy of the saddle less that of the path's start.", "eV": {"r²SCAN+rVV10": 0.17, "rev-vdW-DF2": 0.09, "RPBE": 0.27}, "agreement": "The slab's 2 methods with dispersion span 0.08 eV, or 47% of r²SCAN+rVV10's value.", "zero_point_term_to_add_eV": {"r²SCAN+rVV10": -0.11}}, {"quantity": "saddle's energy from the gas", "definition": "The energy of the saddle less that of the reactants apart. It's negative where the saddle lies below the gas's level.", "eV": {"r²SCAN+rVV10": -0.53, "rev-vdW-DF2": -0.73, "RPBE": -0.1}, "zero_point_term_to_add_eV": {"r²SCAN+rVV10": -0.05}}, {"quantity": "reverse barrier", "definition": "The energy of the saddle less that of the path's end.", "eV": {"r²SCAN+rVV10": 2.98, "rev-vdW-DF2": 2.71, "RPBE": 2.6}, "agreement": "The slab's 2 methods with dispersion span 0.27 eV, or 9% of r²SCAN+rVV10's value.", "zero_point_term_to_add_eV": {"r²SCAN+rVV10": -0.03}}, {"quantity": "adsorption energy", "definition": "The energy of the path's start less that of the reactants apart. It's negative where the gas binds, before it reacts. Only places near the reacting sites were searched.", "eV": {"r²SCAN+rVV10": -0.7, "rev-vdW-DF2": -0.83, "RPBE": -0.38}, "zero_point_term_to_add_eV": {"r²SCAN+rVV10": 0.07}}, {"quantity": "reaction energy", "definition": "The energy of the path's end less that of the reactants apart. It's negative where the step releases energy. The product is the minimum in which this path ends, and may not be the lowest.", "eV": {"r²SCAN+rVV10": -3.51, "rev-vdW-DF2": -3.44, "RPBE": -2.71}, "zero_point_term_to_add_eV": {"r²SCAN+rVV10": -0.02}}, {"quantity": "reaction energy to the lowest product found", "definition": "The same equation's energy, to the lowest product of a separate search over sites and conformers, which a learned potential proposed and DFT relaxed. No path to that product was calculated. This case's series take this value. Its route or site, before it relaxed: with the molecule's H brought to a Ti atom bonded to nine Ti, and its O to a Ti atom bonded to nine Ti. In it O65 is bonded to H67, Ti54, Ti53 and Ti58; H66 is bonded to Ti62, Ti58 and Ti57.", "eV": {"r²SCAN+rVV10": -3.95, "rev-vdW-DF2": -3.85, "RPBE": -3.12}}], "rate_constants": {"about": "log₁₀ of rates in s⁻¹ over one saddle at one site, by harmonic transition-state theory. Each takes its method's energies, and r²SCAN+rVV10's quantum vibrations of the atoms that the zero-point terms cover, with those under 50 cm⁻¹ raised to that. The spread is that of the methods with dispersion. It isn't the whole error, since tunnelling, other paths, anharmonic motion and the other atoms' entropy are left out. None is given where a barrier is too low for the theory, or from a molecule that the method binds by under 3kT. They haven't been checked against measurements, and aren't rates of growth or etching.", "tables": [{"of": "From the path's start over the saddle. The molecule can desorb instead, so this doesn't rank gases by how readily they react.", "rates": [{"celsius": 100, "log10_per_second": {"r²SCAN+rVV10": 11.2, "rev-vdW-DF2": null, "RPBE": 9.8}}, {"celsius": 200, "log10_per_second": {"r²SCAN+rVV10": 11.3, "rev-vdW-DF2": null, "RPBE": 10.2}}, {"celsius": 300, "log10_per_second": {"r²SCAN+rVV10": 11.4, "rev-vdW-DF2": null, "RPBE": 10.5}}, {"celsius": 400, "log10_per_second": {"r²SCAN+rVV10": 11.5, "rev-vdW-DF2": null, "RPBE": 10.7}}]}, {"of": "Backwards from the path's end over the saddle.", "rates": [{"celsius": 100, "log10_per_second": {"r²SCAN+rVV10": -26.6, "rev-vdW-DF2": -22.9, "RPBE": -21.5}, "spread_in_decades": 3.7}, {"celsius": 200, "log10_per_second": {"r²SCAN+rVV10": -18.0, "rev-vdW-DF2": -15.2, "RPBE": -14.0}, "spread_in_decades": 2.8}, {"celsius": 300, "log10_per_second": {"r²SCAN+rVV10": -12.5, "rev-vdW-DF2": -10.1, "RPBE": -9.1}, "spread_in_decades": 2.4}, {"celsius": 400, "log10_per_second": {"r²SCAN+rVV10": -8.6, "rev-vdW-DF2": -6.5, "RPBE": -5.7}, "spread_in_decades": 2.1}]}]}, "notes": ["Where two minima follow each other on the path, the saddle between them wasn't located. They can differ in conformation or in bonding.", "In the potential, 2 of the 36 paths that were found reached the product with no saddle.", "rev-vdW-DF2's values are less sure, since the program warned of the surface before the step, the path's start, the saddle and the path's end (unconfirmed state).", "In rev-vdW-DF2 the atoms' moments differ much from r²SCAN+rVV10's in the surface before the step, the path's start, the saddle and the path's end.", "In RPBE the atoms' moments differ much from r²SCAN+rVV10's in the surface before the step, the path's start, the saddle and the path's end."], "states": {"about": "All of these are r²SCAN+rVV10's, unless a key names another method. An atom's number is its place in the cell, and a bonded neighbour is any atom within about 1.3 times the sum of the covalent radii, which at a saddle can be a mere contact. Energies count from the surface before the step, with any arriving gas far away. An imaginary wavenumber is from DFT's curvature along a direction that the optimiser's model gave, so its size is a lower limit. Stiff vibrations are the harmonic ones above 1300 cm⁻¹, of the atoms around the reacting bonds alone. Bader's charges are left out where their basins were doubtful, and on a slab with covalent bonds between like atoms, where their signs can mislead. Löwdin's are on another scale, and are too positive by the electrons that their orbitals miss, as their mean shows. Atoms' moments are Hirshfeld's. Where a molecule has no bound empty level, its LUMO is a state of its box. A d band's centre is taken from 10 eV below the Fermi level to 5 eV above. The dipole is the whole cell's, and is positive where its positive end is on top.", "in_order": [{"state": "the surface before the step", "is": "a minimum", "bonded_neighbours_Å": {"Ti57": "9 Ti at 2.77 to 2.93", "Ti58": "9 Ti at 2.77 to 2.93"}, "loewdin_charges_e": {"Ti57": 0.2, "Ti58": 0.2, "mean of all atoms": 0.18}, "moments_muB": {"cell": 0.58, "Ti57": -1.5, "Ti58": -1.5}, "work_function_eV": 4.06, "d_band_centres_from_the_fermi_level_eV": {"Ti57": 1.01, "Ti58": 1.0}, "cell's_moment_by_method_muB": {"r²SCAN+rVV10": 0.6, "rev-vdW-DF2": 13.9, "RPBE": 1.9}, "dipole_e_Å": 0.01}, {"state": "the arriving gas", "is": "a molecule of H₂O", "lengths_Å": {"H66–O65": 0.96}, "stiff_vibrations_per_cm": [1642, 3811, 3913], "bonded_neighbours_Å": {"O65": "H66 0.96, H67 0.96", "H66": "O65 0.96"}, "bader_charges_e": {"O65": -1.13, "H66": 0.57}, "loewdin_charges_e": {"O65": -0.73, "H66": 0.43, "mean of all atoms": 0.04}, "homo_lumo_gap_eV": {"r²SCAN+rVV10": 7.22}}, {"state": "the path's start", "is": "a minimum", "energy_eV": -0.7, "lengths_Å": {"H66–O65": 0.97, "H66–Ti57": 2.69, "O65–Ti58": 3.93}, "stiff_vibrations_per_cm": [1586, 3654, 3753], "bonded_neighbours_Å": {"Ti57": "O65 2.21, 9 Ti at 2.92 to 2.95", "Ti58": "9 Ti at 2.74 to 2.94", "O65": "H66 0.97, H67 0.97, Ti57 2.21", "H66": "O65 0.97"}, "loewdin_charges_e": {"Ti57": 0.35, "Ti58": 0.19, "O65": -0.67, "H66": 0.42, "mean of all atoms": 0.17}, "moments_muB": {"cell": 0.85, "Ti57": -1.14, "Ti58": -1.43, "O65": -0.09, "H66": -0.04}, "work_function_eV": 3.6, "dipole_e_Å": 0.31, "other_bonds_since_the_reactants": "Ti57–O65 formed"}, {"state": "intermediate 1", "is": "a minimum", "energy_eV": -0.65, "lengths_Å": {"H66–O65": 0.97, "H66–Ti57": 2.88, "O65–Ti58": 2.34}, "other_bonds_since_the_reactants": "Ti57–O65 formed"}, {"state": "the saddle", "is": "a saddle", "energy_eV": -0.53, "lengths_Å": {"H66–O65": 1.07, "H66–Ti57": 2.22, "O65–Ti58": 2.25}, "imaginary_wavenumber_per_cm": 323, "stiff_vibrations_per_cm": [1901, 3631], "bonded_neighbours_Å": {"Ti57": "O65 2.27, 9 Ti at 2.78 to 3.04", "Ti58": "O65 2.25, 9 Ti at 2.82 to 3.05", "O65": "H67 0.97, H66 1.07, Ti58 2.25, Ti57 2.27", "H66": "O65 1.07"}, "loewdin_charges_e": {"Ti57": 0.23, "Ti58": 0.32, "O65": -0.69, "H66": 0.23, "mean of all atoms": 0.17}, "moments_muB": {"cell": 2.26, "Ti57": -0.87, "Ti58": -1.24, "O65": -0.07, "H66": -0.02}, "work_function_eV": 3.76, "dipole_e_Å": 0.21}, {"state": "the path's end", "is": "a minimum", "energy_eV": -3.51, "lengths_Å": {"H66–O65": 2.28, "H66–Ti57": 2.03, "O65–Ti58": 2.0}, "stiff_vibrations_per_cm": [1509, 3802], "bonded_neighbours_Å": {"Ti57": "H66 2.03, O65 2.15, 9 Ti at 2.77 to 3.06", "Ti58": "O65 2.00, 9 Ti at 2.76 to 2.99", "O65": "H67 0.96, Ti58 2.00, Ti62 2.15, Ti57 2.15", "H66": "Ti61 1.84, Ti62 2.03, Ti57 2.03"}, "loewdin_charges_e": {"Ti57": 0.39, "Ti58": 0.32, "O65": -0.76, "H66": -0.33, "mean of all atoms": 0.17}, "moments_muB": {"cell": 3.03, "Ti57": -1.07, "Ti58": -0.88, "O65": -0.06, "H66": -0.04}, "work_function_eV": 3.73, "dipole_e_Å": 0.22, "other_bonds_since_the_reactants": "Ti57–O65, Ti61–H66, Ti62–O65 and Ti62–H66 formed"}]}, "structures": {"about": "Positions in Å of the reacting groups and the atoms that hold them, with the vacuum along +z. The slab is periodic in its plane, so two bonded atoms may be printed a cell apart. The minima and saddles are r²SCAN+rVV10's.", "the path's start": "Ti57 7.31 0.85 13.23; Ti58 5.86 3.38 12.93; Ti61 10.24 0.84 12.91; Ti62 8.77 3.37 12.93; O65 7.38 0.76 15.44; H66 8.28 0.96 15.73; H67 7.20 -0.15 15.71", "the saddle": "Ti57 7.34 0.83 12.98; Ti58 5.88 3.34 13.10; Ti61 10.17 0.86 13.04; Ti62 8.91 3.39 12.86; O65 6.91 2.20 14.74; H66 7.97 2.03 14.74; H67 6.50 1.74 15.49", "the path's end": "Ti57 7.39 0.90 13.11; Ti58 5.79 3.42 12.97; Ti61 10.29 0.82 12.90; Ti62 8.78 3.29 13.11; O65 7.09 2.67 14.30; H66 9.06 1.53 14.08; H67 7.09 2.67 15.26"}, "notes_on_the_results": {"doubts": ["This slab's lowest state is magnetic in r²SCAN+rVV10, and more weakly so in RPBE, which wasn't checked against a measurement.", "The program warned of the lowest product in rev-vdW-DF2 (unconfirmed state).", "An adsorbate that quenches this slab's large moments in r²SCAN+rVV10 pays for that, so it may bind too weakly there."]}, "run_times": ["search for the step's paths with the learned potential PET-MAD and D3(BJ) (67 atoms): 896 s on 16 vCPUs (AMD EPYC).", "first guesses at the step's saddles with the learned potential PET-MAD and D3(BJ) (67 atoms): 126 s on 16 vCPUs (Intel Xeon).", "searches for saddles and their ends with a learned potential, and not DFT, 3 runs (67 atoms): 4 to 84 s each on one shared H100.", "turning groups about their bonds, with no energies: 2 s on 4 vCPUs (AMD EPYC).", "relaxations with a learned potential, and not DFT, 2 runs (67 atoms): 15 to 31 s each on one shared H100.", "checks of the proposed structures with the learned potential PET-MAD and D3(BJ), 2 runs (67 atoms): 14 to 48 s each on 8 vCPUs (AMD EPYC, Intel Xeon).", "r²SCAN+rVV10 relaxation in our DFT code, with the learned potential PET-MAD choosing the steps, 7 runs (64 to 67 atoms): 373 to 1,238 s each on 32 vCPUs (AMD EPYC, Intel Xeon).", "r²SCAN+rVV10 single point in our DFT code, with a search for lower electronic states, 11 runs (64 to 67 atoms): 241 to 714 s each on 32 vCPUs (AMD EPYC, Intel Xeon).", "r²SCAN+rVV10 relaxation of a molecule in our DFT code, with the learned potential PET-MAD choosing the steps (3 atoms): 12 s on 8 vCPUs (AMD EPYC).", "r²SCAN+rVV10 single point of a molecule in our DFT code, with a search for lower electronic states (3 atoms): 15 s on 8 vCPUs (AMD EPYC).", "r²SCAN+rVV10 search for saddles and their ends in our DFT code, with the learned potential PET-MAD choosing the steps (67 atoms): 29,475 s on 32 vCPUs (AMD EPYC).", "search for the lowest product with the learned potential PET-MAD and D3(BJ) (67 atoms): 93 s on 16 vCPUs (Intel Xeon).", "rev-vdW-DF2 single point in our DFT code, with a search for lower electronic states, 2 runs (64 to 67 atoms): 568 to 728 s each on 32 vCPUs (AMD EPYC).", "RPBE single point in our DFT code, with a search for lower electronic states, 2 runs (64 to 67 atoms): 338 to 546 s each on 32 vCPUs (AMD EPYC, Intel Xeon).", "rev-vdW-DF2 single point of a molecule in our DFT code, with a search for lower electronic states (3 atoms): 11 s on 8 vCPUs (AMD EPYC).", "RPBE single point of a molecule in our DFT code, with a search for lower electronic states (3 atoms): 6 s on 8 vCPUs (AMD EPYC).", "rev-vdW-DF2 single points on 3 structures in our DFT code, with a search for lower electronic states (67 atoms): 1,856 s on 32 vCPUs (AMD EPYC).", "RPBE single points on 3 structures in our DFT code, with a search for lower electronic states (67 atoms): 975 s on 32 vCPUs (AMD EPYC).", "r²SCAN+rVV10 force constants by finite differences in our DFT code, 4 runs (64 to 67 atoms): 741 to 1,178 s each on 32 vCPUs (AMD EPYC).", "r²SCAN+rVV10 force constants by finite differences in our DFT code (3 atoms): 35 s on 8 vCPUs (AMD EPYC)."]}